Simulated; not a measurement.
{"formula": "Ti5RhPt4", "space_group": "P4/mmm", "property": "plasma frequency and Fermi velocity", "method": {"name": "r²SCAN", "program": "The DFT code and BoltzTraP2 26.3.1", "known_error": "In our tests on 28 metals, its plasma frequencies missed the measured ones by 13% in the median and were mostly too high, most of all in the magnets Fe and FeSn, at 1.7 and 2.6 times the measured."}, "notes": ["BoltzTraP2 interpolated the bands from 1332 irreducible k-points. The sums over the Fermi surface are at 300 K, without spin–orbit coupling. The plasma frequency is Drude's, unscreened. All electrons are taken to have one mean free path λ, which isn't calculated. Correlations that make electrons heavier are left out.", "These are the figures of the magnetic order that is given, and can change much with that order.", "The remaining notes are on the crystal's structure and ground state.", "r²SCAN can give a metal moments that are too large, or that the real one lacks, and can choose the wrong order."], "caution": "The crystal's structure or ground state is in some doubt; see the notes after the results.", "structure": {"cell": {"a": 2.834, "c": 18.989}, "sites": [["Ti", "1a", 0, 0, 0], ["Ti", "2g", 0, 0, 0.2029], ["Ti", "2g", 0, 0, 0.4062], ["Rh", "1d", 0.5, 0.5, 0.5], ["Pt", "2h", 0.5, 0.5, 0.1017], ["Pt", "2h", 0.5, 0.5, 0.3046]], "relaxed_in": "r²SCAN", "starting_structure": "a calculated one from the Alexandria database"}, "values": {"plasma_frequency_eV": 4.59, "rms_fermi_velocity_1e5_m_per_s": 4.24, "resistivity_times_mean_free_path_1e-16_ohm_m2": 10.7, "lowest_plasma_frequency_eV": 4.19, "highest_plasma_frequency_eV": 4.77, "resistivity_times_mean_free_path_along_best_axis_1e-16_ohm_m2": 9.7, "resistivity_times_mean_free_path_along_worst_axis_1e-16_ohm_m2": 13.7}, "ground_state": {"method": "r²SCAN", "program": "dft", "energy_above_hull_meV_per_atom": 28, "magnetic_order": "antiferromagnetic", "kind_of_order_is_decided_in_this_method": false}, "notes_on_the_results": {"notes": ["The plasma frequency is 4.77 eV in the ab plane and 4.19 along c, with a root mean square of 4.59. On their own k-mesh, these sums have 0.68 states per eV and atom at the Fermi level.", "The resistivity times λ is 9.70 × 10⁻¹⁶ Ω m² in the ab plane and 13.7 along c, with a harmonic mean of 10.7.", "The remaining notes are on the crystal's structure and ground state.", "The magnetic order is undecided, since the lowest states are too close to rank with confidence."]}, "run_times": {"this_property": ["r²SCAN single point with band energies, 19 runs (20 atoms, 288 k-points, spin-polarised): from 40 s (bands at 45 k-points) to 93 s (bands at 160 k-points) on 16 vCPUs (AMD EPYC), summing to 22 min.", "BoltzTraP2, band interpolation and Boltzmann transport, 5 runs (20 atoms): from 7 s (50 bands, 45 irreducible k-points) to 26 s (52 bands, 1,332 irreducible k-points) on 4 vCPUs (AMD EPYC), summing to 61 s.", "Together these used 5.9 vCPU-hours."]}}